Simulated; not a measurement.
{"formula": "CuAlO2", "space_group": "R-3m", "property": "point defect", "of": {"defect": "C on O's site"}, "method": {"name": "HSE06 supercell at one k-point, with the atoms held where r²SCAN left them after a search in PBEsol, and corrected for its size", "program": "VASP 6.6.1, with our DFT code for the band gap and the permittivities, and pydefect 0.10.1 for the correction", "known_error": "Only two deep acceptors' levels were checked, which were 0.06 and 0.13 eV deeper than measured."}, "notes": ["Charges from +2 to −2 were calculated, in a supercell of 80 atoms whose images lie 9.9 Å apart. There, at one mean-value k-point, away from Γ, VASP relaxed 13 defect structures with PBEsol, and then, with r²SCAN, the best at each charge that the defect held. A relaxation stops, often at its first step in the second functional, once it is predicted to gain under 4 meV more in the first or 8 meV in the second, and that gain is counted. One that runs out of steps may have up to 50 meV left. The size correction (after Kumagai and Oba) uses a static permittivity of 6.7 to 10.2 by axis.", "VASP then ran HSE06 on six of the defect's structures and on the perfect cell, with the atoms held. Those are the states that were stable in r²SCAN or might become so, and the hybrid hasn't tested any other charge. The valence-band top is the perfect cell's highest level, moved by r²SCAN's step from its k-point to the true top, and the gap of 3.5 eV is HSE06's by our DFT code.", "Each charge's spin was chosen in PBEsol, at a k-point that splits degenerate levels, so a higher one may be the true one. Only the nearest neighbours are listed, so longer bonds may be left out.", "The remaining notes are on the crystal's structure and ground state.", "r²SCAN puts Cu's and Ag's filled d levels too high, so such a compound's gap is typically 0.8 to 1.5 eV too narrow, and can close."], "caution": "Some of these results are doubtful; see the notes after them.", "values": {"host_band_gap_eV": 3.48, "stable_charges": [1, 0, -1, -2], "transition_levels": [{"charges": "+1/0", "above_valence_band_eV": 0.27, "below_conduction_band_eV": 3.21}, {"charges": "0/-1", "above_valence_band_eV": 1.66, "below_conduction_band_eV": 1.83}, {"charges": "-1/-2", "above_valence_band_eV": 2.45, "below_conduction_band_eV": 1.04}]}, "structure": {"cell": {"a": 2.845, "c": 16.943}, "sites": [["Cu", "3a", 0, 0, 0], ["Al", "3b", 0, 0, 0.5], ["O", "6c", 0, 0, 0.1098]], "relaxed_in": "r²SCAN", "starting_structure": "a calculated one from the Materials Project"}, "ground_state": {"method": "r²SCAN", "program": "our DFT code", "energy_above_hull_meV_per_atom": 0, "magnetic_order": "none"}, "notes_on_the_results": {"notes": ["As the Fermi level rises through the gap, the defect's charge goes from +1 to 0, then −1, then −2. (+1/0) lies 0.27 eV above the valence-band top and 3.21 eV below the conduction-band bottom. (0/−1) lies 1.66 eV above the valence-band top and 1.83 eV below the conduction-band bottom. (−1/−2) lies 2.45 eV above the valence-band top and 1.04 eV below the conduction-band bottom.", "Counting from the valence-band top, the study from r²SCAN's energies, in the same gap, has (0/−1) at 1.85 eV; (−1/−2) at 2.64 eV.", "At a charge of −2, it has 1 Cu at 1.77 Å and 3 Al at 1.94 Å, where O had 1 Cu at 1.86 Å and 3 Al at 1.90 Å. At a charge of −1, with one unpaired electron and 51% of the atoms' spin on one C, it has 1 Cu at 1.76 Å and 3 Al at 1.96 to 2.03 Å, where O had 1 Cu at 1.86 Å and 3 Al at 1.90 Å. At a charge of 0, with two unpaired electrons and 54% of the atoms' spin on one C, it has 1 Cu at 1.74 Å and 3 Al at 2.11 Å, where O had 1 Cu at 1.86 Å and 3 Al at 1.90 Å, and lies 0.3 Å off the site. At a charge of +1, with three unpaired electrons and 50% of the atoms' spin on one C and one Cu, it has 1 Cu at 1.74 Å and 2 Al at 2.12 Å, where O had 1 Cu at 1.86 Å and 3 Al at 1.90 Å (of which 1 Al is now 2.13 Å away), and lies 0.3 Å off the site.", "HSE06 often makes so wide a gap too narrow, by a few tenths of an eV or, in the widest, by over 2 eV, so levels may lie further from one edge or both than is given, and one just inside the true gap may be missed."]}, "run_times": {"this_property": ["Our DFT code, r²SCAN single point (4 atoms, 256 k-points): 4 s on 4 vCPUs (Intel Xeon).", "Our DFT code, HSE06 single point with band energies (4 atoms, 256 k-points, bands at 5 k-points): 23 s on 16 vCPUs (AMD EPYC).", "Our DFT code, r²SCAN single point with band energies (4 atoms, 500 k-points, bands at 4 k-points): 5 s on 4 vCPUs (AMD EPYC).", "Our DFT code, r²SCAN DFPT Γ-point phonons, permittivity and Born charges with their ground state (4 atoms, 400 k-points, further k-points of its own for the field's response): 13 s on 4 vCPUs (AMD EPYC).", "pydefect, finite-size charge corrections, 23 runs: 2 to 4 s each on 4 vCPUs, summing to 54 s.", "Its runs, timed or not, include those on the perfect crystal, and the semilocal search for the defect's structures."]}}